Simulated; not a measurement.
{"formula": "Sr3Ir2Ge3", "space_group": "Cmcm", "property": "band gap", "method": {"name": "HSE06, without phonons or spin–orbit coupling", "program": "dft", "known_error": "In our tests HSE06 closed several narrow gaps, of up to 0.3 eV, and an optical one of 0.75 eV. A zero can also be false where the real crystal has a lower symmetry."}, "structure": {"cell": {"a": 4.402, "b": 11.515, "c": 15.083}, "sites": [["Sr", "4c", 0, 0.1362, 0.25], ["Sr", "8f", 0, 0.4317, 0.1074], ["Ir", "8f", 0, 0.2807, 0.6038], ["Ge", "4c", 0, 0.8307, 0.25], ["Ge", "8f", 0, 0.1627, 0.0408]], "relaxed_in": "r²SCAN", "starting_structure": "a calculated one from the Alexandria database"}, "values": {"band_gap_eV": 0.0, "band_gap_with_spin_orbit_eV": null}, "ground_state": {"method": "r²SCAN", "program": "dft", "energy_above_hull_meV_per_atom": 67, "band_gap_eV": 0.0, "band_gap_with_spin_orbit_eV": 0.0, "magnetic_order": "none"}, "notes_on_the_results": {"notes": ["HSE06 with spin–orbit coupling wasn't run, since so plain a metal would have no gap with it either."]}, "run_times": {"this_property": ["HSE06 single point with band energies (16 atoms, 54 k-points, bands at 8 k-points): 35 s on 32 vCPUs (AMD EPYC)."]}}